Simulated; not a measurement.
{"formula": "Sn2SeS", "space_group": "Pmc2_1", "property": "refractive index and optical absorption", "method": {"name": "r²SCAN+rVV10 by independent particles, moved to HSE06's gap, without excitons, local fields, phonons or spin–orbit coupling", "program": "dft", "known_error": "In our tests on 54 crystals with direct gaps over 1.2 eV, it missed the refractive index measured below the gap by 3% on average, while Abbe numbers were about a quarter too high, and absorption near the edge was often only half the measured."}, "notes": ["Local fields would lower the index and the absorption most for light polarised perpendicular to its layers. In our tests on four layered semiconductors, that index less the one within the layers was 0.2 to 0.6 too high, so a large birefringence may be half the real one, and a small one many times too small or of the wrong sign.", "Coordinates of k are in the reciprocal axes of the conventional cell."], "caution": "Some of these results are doubtful; see the notes after them.", "values": {"refractive_index_at_long_wavelengths": 3.68, "electronic_permittivity": 13.6, "refractive_index_at_589_nm": 5.13, "refractive_index_at_589_nm_by_polarisation": {"along a": 5.23, "along b": 4.42, "along c": 5.72}, "birefringence_at_long_wavelengths": 0.183, "birefringence_at_589_nm": 1.301, "abbe_number": null, "onset_of_direct_absorption_at_1_per_μm_eV": 1.46, "onset_above_band_gap_eV": 0.58, "onset_of_direct_absorption_at_10_per_μm_eV": 1.95, "direct_absorption_at_589_nm_per_μm": 26, "efficiency_of_an_ideal_solar_cell_0.5_μm_thick_by_direct_absorption_percent": 16.8}, "structure": {"cell": {"a": 4.034, "b": 4.538, "c": 11.339}, "sites": [["Sn", "2a", 0, 0.1071, 0], ["Sn", "2b", 0.5, 0.3547, 0.2362], ["Se", "2a", 0, 0.2367, 0.7602], ["S", "2b", 0.5, 0.2631, 0.4642]], "relaxed_in": "r²SCAN+rVV10", "starting_structure": "a calculated one from the Materials Project"}, "ground_state": {"method": "r²SCAN+rVV10", "program": "dft", "energy_above_hull_meV_per_atom": 5, "magnetic_order": "none"}, "notes_on_the_results": {"notes": ["Every transition is moved up by 0.20 eV, which makes the least direct gap 1.37 eV, as in HSE06. The band gap in HSE06 is 0.89 eV, and without phonons nothing is absorbed between the two.", "The transition across r²SCAN+rVV10's least direct gap, at a point near k = (0.31, 0, 0), is allowed: its Kane energy 2|p|²/m is 2.26 eV, as a mean over polarisations (6.6 along a, 0.00 along b and 0.15 along c).", "Some polarisation reaches 1 per μm at 1.39 eV, and at 1.56 eV all of them do, a spread of 0.18 eV. By axis, it is first reached at 1.39 eV along a, 1.50 eV along b and 1.56 eV along c.", "Up to 8 eV, the mean ε₂, smoothed by 0.1 eV, has peaks of 21 at 2.7 eV and 17 at 4.2 eV.", "Light of 589 nm lies above the direct gap, so the index there is the real part of a complex one, which we haven't tested and which can change fast with the wavelength. The mean index doesn't rise from 656 nm to 486, where it is 4.77 and 4.63, so it has no Abbe number.", "Sunlight (AM1.5G) offers 52.1 mA/cm² above the band gap of 0.89 eV, of which a film 500 nm thick on a mirror, with no reflection at its front, absorbs 31.1 by direct transitions. With only the radiative loss of a perfect absorber with that gap, a film's efficiency would be 16.8%. With so indirect a gap a real film also absorbs with a phonon's help, as silicon does, and could be far more efficient.", "Spin–orbit coupling, which is left out, narrows the least direct gap by 0.06 eV, and may move the onsets by as much.", "The onsets share the error of HSE06's gap. In our tests on 27 semiconductors to which it gave under 1 eV, HSE06 missed the measured gap by 0.2 eV on average.", "The remaining notes are on the crystal's structure and ground state.", "At its size, the gap in r²SCAN+rVV10 is typically 20 to 40% too narrow, by our tests, and can be under half the real one."]}, "run_times": {"this_property": ["HSE06 single point with band energies (8 atoms, 72 k-points, bands at 9 k-points): 50 s on 16 vCPUs (AMD EPYC).", "r²SCAN+rVV10 single point with independent-particle optics (8 atoms, 168 k-points, 84-point k-mesh for the optics, 88 bands, k·p interpolation between the k-points): 59 s on 4 vCPUs (AMD EPYC).", "r²SCAN+rVV10 single point with independent-particle optics (8 atoms, 168 k-points, 1 k-point for the optics, 13 empty bands): 29 s on 4 vCPUs (AMD EPYC).", "Together these used 19 vCPU-minutes."]}}